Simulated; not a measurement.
{"property": "binding energies and charge levels of a defect pair", "host": "wurtzite BeO", "formula": "BeO", "space_group": "P6_3mc", "defect": "a vacancy of O next to a vacancy of O", "symbol": "v_O–v_O", "method": "The defects' values and the gaps are calculated by DFT, and not measured. The main ones are the hybrid HSE06's, with PBE0's and r²SCAN's beside them where those were obtained. The program is the DFT code, a plane-wave PAW code, at 420 eV, with one mean-value k-point in each supercell. In every functional the cell is held at r²SCAN's lattice, and the host's sites and the distances between them are r²SCAN's. At each charge r²SCAN relaxed many starts in the small cell (sites, bonds made or broken, spins and random moves), and the best of those in the main cell. HSE06 then relaxed the best few at the charges that might be stable, with further starts where a carrier might settle on one atom. PBE0, whose gap is wider, relaxed HSE06's lowest states again. Charged cells have Kumagai and Oba's correction (Phys. Rev. B 89, 195205), by our own code, with the static permittivity. Band edges are the perfect crystal's in the same functional, a hybrid's from a coarse mesh plus r²SCAN's change to a fine one, and they aren't shifted to the measured gap. As a check of the size, r²SCAN's lowest structures were relaxed again in the large cell. There is no spin–orbit coupling, dispersion term or vibrational energy. Each run's spin is collinear and fixed. Open shells with no net spin were tried only on dangling bonds in a covalent crystal, or where some moments had turned over by themselves. Holes on separate anions were mostly tried only with parallel spins, so their net spin is undecided.", "known_error": "Against 60 measured levels of pairs, most of them in Si and none a deep one in an oxide, this method's HSE06 missed by 0.09 eV on average and by at most 0.42, so close levels or spins may be in the wrong order, and 14 of the 60 came out metastable or at or beyond a band's edge. Against 18 measured binding energies HSE06 missed by 0.21 eV on average and by at most 0.74, nearly always binding too strongly. Other functionals' values weren't checked against measurements. Levels in wide-gap oxides and nitrides are probably less sure, since they move with the share of exact exchange. The large cell moved about 95% of r²SCAN's levels and bindings by 0.09 eV or less, though it tends to move a layered host's further. Searching 61 defects again, with three times the random moves, found a lower state in HSE06 for 5 of them, by 0.2 to 0.5 eV, and at 7 of 183 stable charges.", "definitions": "The two parts are nearest neighbours of their kinds of site, and an interstitial lies beside its partner or on an atom beside it. A binding energy is the separate parts' energy less the pair's, so it's positive where they attract. At a fixed charge the parts share it in the cheapest way that their counted states allow, which may leave a hole (h⁺) or an electron (e⁻) to the crystal. At a given Fermi level each has its own stable charge, and electrons come and go at that level. A neutral defect is the lowest of its neutral state and its charged ones with their carriers given to the crystal, at the band's edge or self-trapped. Each charge has the lowest sites, shape and spin that were found for it, so a level may join states on unlike sites. Levels are thermodynamic. Stable charges, structures and unlabelled values are HSE06's. A level at or just beyond an edge is of a localised state, and may lie inside the real gap, above all where HSE06's is too narrow. Another functional's values are for the same charges, from its own valence band, and may lie outside its own gap. They're left out where no such state was obtained in it, or its lowest isn't counted. A state isn't counted if a carrier has over 30% of its weight spread on the far half of the atoms, so shallow, hydrogen-like levels are missing, and such a donor or acceptor shows as charged across the gap. Nor is one in which the host breaks down at an extreme charge, by joining its anions with more holes than the parts bring or by further atoms leaving their sites, though most that have a milder charge's shape do count, as do most pairs with v_O at +2. Such states weren't searched in full. A state's energy is its cell's less the perfect cell's, with its electrons exchanged at the valence band's top and no reservoir for its atoms. Its nearest atoms are in Å from its middle. An atom's moment is the spin in its share of the cell, which can be a neighbour's dangling bond's. A small v is a vacancy.", "notes_with_values_in_HSE06_unless_they_name_another_method": ["Some of these results are doubtful; see the notes after them."], "band_gap_eV": {"HSE06": 9.58, "PBE0": 10.33, "r2SCAN": 8.55}, "binding_energies": {"at_fixed_charge": [{"reaction": "v_O(+2) + v_O(+2) → v_O–v_O(+4)", "binding_eV": {"HSE06": -2.25, "PBE0": -2.25, "r2SCAN": -2.25, "r2SCAN_in_the_large_cell": -2.21}}, {"reaction": "v_O(+1) + v_O(+1) → v_O–v_O(+2)", "binding_eV": {"HSE06": 0.15, "PBE0": 0.15, "r2SCAN": 0.03, "r2SCAN_in_the_large_cell": 0.02}}, {"reaction": "v_O(0) + v_O(+1) → v_O–v_O(+1)", "binding_eV": {"HSE06": 0.23, "PBE0": 0.23, "r2SCAN": 0.26, "r2SCAN_in_the_large_cell": 0.25}}, {"reaction": "v_O(0) + v_O(0) → v_O–v_O(0)", "binding_eV": {"HSE06": 0.16, "PBE0": 0.16, "r2SCAN": 0.17, "r2SCAN_in_the_large_cell": 0.17}}, {"reaction": "v_O(-1) + v_O(0) → v_O–v_O(-1)", "binding_eV": {"HSE06": 0.92, "PBE0": 0.92, "r2SCAN": 0.93, "r2SCAN_in_the_large_cell": 0.93}}, {"reaction": "v_O(-2) + v_O(0) → v_O–v_O(-2)", "binding_eV": {"HSE06": 1.22, "PBE0": 1.22, "r2SCAN": 1.31, "r2SCAN_in_the_large_cell": 1.32}}, {"reaction": "v_O(-2) + v_O(-2) → v_O–v_O(-4)", "binding_eV": {"HSE06": 0.66, "PBE0": 0.65, "r2SCAN": 0.78, "r2SCAN_in_the_large_cell": 0.62}}], "by_fermi_level_in_HSE06": [{"fermi_level": "the valence band's top", "reaction": "v_O(+2) + v_O(+2) → v_O–v_O(+4)", "binding_eV": {"HSE06": -2.25}}, {"fermi_level": "mid-gap", "reaction": "v_O(0) + v_O(0) → v_O–v_O(0)", "binding_eV": {"HSE06": 0.16}}, {"fermi_level": "the conduction band's bottom", "reaction": "v_O(-4) + v_O(-4) → v_O–v_O(-4) + 4 e⁻", "binding_eV": {"HSE06": -2.31}}], "between_neutral_defects_in_HSE06": {"binding_eV": {"HSE06": 0.16}, "with_their_carriers_in_the_crystal": []}}, "stable_charges_in_HSE06": [4, 2, 1, 0, -1, -2, -4], "charge_transition_levels": [{"transition": "(+4/+2)", "above_valence_band_eV": {"HSE06": 2.82, "PBE0": 3.2, "r2SCAN": 1.97, "r2SCAN_in_the_large_cell": 2.0}, "below_conduction_band_in_HSE06_eV": 6.75}, {"transition": "(+2/+1)", "above_valence_band_eV": {"HSE06": 4.01, "PBE0": 4.38, "r2SCAN": 3.11, "r2SCAN_in_the_large_cell": 3.11}, "below_conduction_band_in_HSE06_eV": 5.57}, {"transition": "(+1/0)", "above_valence_band_eV": {"HSE06": 4.15, "PBE0": 4.53, "r2SCAN": 3.42, "r2SCAN_in_the_large_cell": 3.42}, "below_conduction_band_in_HSE06_eV": 5.42}, {"transition": "(0/-1)", "above_valence_band_eV": {"HSE06": 7.8, "PBE0": 8.19, "r2SCAN": 6.95, "r2SCAN_in_the_large_cell": 6.95}, "below_conduction_band_in_HSE06_eV": 1.78}, {"transition": "(-1/-2)", "above_valence_band_eV": {"HSE06": 7.95, "PBE0": 8.34, "r2SCAN": 7.23, "r2SCAN_in_the_large_cell": 7.2}, "below_conduction_band_in_HSE06_eV": 1.63}, {"transition": "(-2/-4)", "above_valence_band_eV": {"HSE06": 8.69, "PBE0": 9.08, "r2SCAN": 7.92, "r2SCAN_in_the_large_cell": 8.0}, "below_conduction_band_in_HSE06_eV": 0.89}], "levels_of_metastable_charges_between": [{"transition": "(+4/+3)", "above_valence_band_eV": {"HSE06": 2.88, "r2SCAN": 1.94}, "below_conduction_band_in_HSE06_eV": 6.7}, {"transition": "(+3/+2)", "above_valence_band_eV": {"HSE06": 2.77, "r2SCAN": 2.01}, "below_conduction_band_in_HSE06_eV": 6.81}, {"transition": "(-2/-3)", "above_valence_band_eV": {"HSE06": 8.86, "r2SCAN": 8.02}, "below_conduction_band_in_HSE06_eV": 0.72}, {"transition": "(-3/-4)", "above_valence_band_eV": {"HSE06": 8.52, "r2SCAN": 7.82}, "below_conduction_band_in_HSE06_eV": 1.06}], "parts_alone": {"v_O": {"stable_charges_in_HSE06": [2, 1, 0, -2, -4], "charge_transition_levels": [{"transition": "(+2/+1)", "above_valence_band_eV": {"HSE06": 4.02, "PBE0": 4.4, "r2SCAN": 3.12, "r2SCAN_in_the_large_cell": 3.12}, "below_conduction_band_in_HSE06_eV": 5.55}, {"transition": "(+1/0)", "above_valence_band_eV": {"HSE06": 4.08, "PBE0": 4.46, "r2SCAN": 3.34, "r2SCAN_in_the_large_cell": 3.34}, "below_conduction_band_in_HSE06_eV": 5.49}, {"transition": "(0/-2)", "above_valence_band_eV": {"HSE06": 8.41, "PBE0": 8.8, "r2SCAN": 7.66, "r2SCAN_in_the_large_cell": 7.65}, "below_conduction_band_in_HSE06_eV": 1.17}, {"transition": "(-2/-4)", "above_valence_band_eV": {"HSE06": 8.83, "PBE0": 9.23, "r2SCAN": 8.07, "r2SCAN_in_the_large_cell": 8.05}, "below_conduction_band_in_HSE06_eV": 0.74}], "levels_of_metastable_charges_between": [{"transition": "(0/-1)", "above_valence_band_eV": {"HSE06": 8.57, "PBE0": 8.96, "r2SCAN": 7.71, "r2SCAN_in_the_large_cell": 7.71}, "below_conduction_band_in_HSE06_eV": 1.01}, {"transition": "(-1/-2)", "above_valence_band_eV": {"HSE06": 8.25, "PBE0": 8.63, "r2SCAN": 7.61, "r2SCAN_in_the_large_cell": 7.59}, "below_conduction_band_in_HSE06_eV": 1.33}, {"transition": "(-2/-3)", "above_valence_band_eV": {"HSE06": 8.93, "PBE0": 9.33, "r2SCAN": 8.11, "r2SCAN_in_the_large_cell": 8.19}, "below_conduction_band_in_HSE06_eV": 0.64}, {"transition": "(-3/-4)", "above_valence_band_eV": {"HSE06": 8.74, "PBE0": 9.13, "r2SCAN": 8.03, "r2SCAN_in_the_large_cell": 7.91}, "below_conduction_band_in_HSE06_eV": 0.84}]}}, "states": [{"method": "HSE06", "charge": 4, "stable_for_fermi_levels_eV": [0.0, 2.82], "net_spin_μB": 0, "structure": "A 4-fold site of O is empty. A 4-fold site of O is empty. The two empty sites are 2.68 Å apart. Of the host's other atoms, these have drawn together: Be–O from 2.72 to 1.94 Å, O–Be from 2.72 to 1.58 Å, Be–Be from 2.68 to 2.09 Å and Be–Be from 2.68 to 2.09 Å. Of the host's other atoms, these have drawn apart: Be–O from 1.65 to 2.40 Å.", "energy_eV": {"HSE06": 1130.748}, "of_which_Kumagai_Oba_correction_eV": 3.105, "nearest_atoms": ["Be -0.96 -0.55 -1.40", "Be 2.37 -0.59 -0.44", "Be 1.02 0.59 1.76", "Be 0.67 2.35 -0.43", "Be -2.37 0.59 1.77", "Be -0.68 -2.35 1.77", "Be 0.68 0.39 -3.39"], "next_state_found": {"method": "HSE06", "higher_by_eV": {"HSE06": 0.53}, "net_spin_μB": 0, "structure": "One O lies between the sites, with 4 Be at 1.61 to 2.10 Å. A 4-fold site of O is empty, 1.84 Å from the O. A 4-fold site of O is empty, 1.06 Å from the O. A 4-fold site of O is empty, 1.84 Å from the O. Of the host's other atoms, these have drawn together: Be–O from 2.72 to 1.93 Å."}}, {"method": "HSE06", "charge": 3, "stable_for_fermi_levels_eV": null, "net_spin_μB": 1, "structure": "A 4-fold site of O is empty. A 4-fold site of O is empty. The two empty sites are 2.68 Å apart. Of the host's other atoms, these have drawn together: O–Be from 2.72 to 1.76 Å, Be–Be from 2.68 to 2.20 Å and Be–Be from 2.68 to 2.20 Å. Its largest moments, in μB, are 0.32 on Be, 0.16 on Be, 0.16 on Be and 0.10 on Be.", "energy_eV": {"HSE06": 1133.627}, "of_which_Kumagai_Oba_correction_eV": 1.728}, {"method": "HSE06", "charge": 2, "stable_for_fermi_levels_eV": [2.82, 4.01], "net_spin_μB": 0, "structure": "A 4-fold site of O is empty. A 4-fold site of O is empty. The two empty sites are 2.68 Å apart. Of the host's other atoms, these have drawn together: Be–Be from 2.68 to 2.24 Å.", "energy_eV": {"HSE06": 1136.398}, "of_which_Kumagai_Oba_correction_eV": 0.707, "nearest_atoms": ["Be -0.58 -0.34 -1.16", "Be 0.66 1.92 -0.58", "Be 2.00 -0.39 -0.58", "Be 0.73 0.42 -2.82", "Be 1.00 0.58 1.74", "Be -0.67 -2.34 1.76", "Be -2.36 0.59 1.76"]}, {"method": "HSE06", "charge": 1, "stable_for_fermi_levels_eV": [4.01, 4.15], "net_spin_μB": 1, "structure": "A 4-fold site of O is empty. A 4-fold site of O is empty. The two empty sites are 2.68 Å apart. Its largest moments, in μB, are 0.20 on Be, 0.18 on Be, 0.18 on Be and 0.14 on Be.", "energy_eV": {"HSE06": 1140.404}, "of_which_Kumagai_Oba_correction_eV": 0.127, "nearest_atoms": ["Be -0.59 -0.34 -0.81", "Be 0.66 1.92 -0.56", "Be 2.00 -0.39 -0.56", "Be 0.68 0.39 -2.80", "Be 0.78 0.45 1.63", "Be -2.16 0.48 1.69", "Be -0.67 -2.11 1.69"], "next_state_found": {"method": "HSE06", "higher_by_eV": {"HSE06": 0.05}, "net_spin_μB": 1, "structure": "A 4-fold site of O is empty. A 4-fold site of O is empty. The two empty sites are 2.69 Å apart. Its largest moments, in μB, are 0.19 on Be, 0.18 on Be, 0.18 on Be and 0.16 on Be."}}, {"method": "HSE06", "charge": 0, "stable_for_fermi_levels_eV": [4.15, 7.8], "net_spin_μB": 0, "structure": "A 4-fold site of O is empty. A 4-fold site of O is empty. The two empty sites are 2.68 Å apart.", "energy_eV": {"HSE06": 1144.557}, "of_which_Kumagai_Oba_correction_eV": 0, "nearest_atoms": ["Be 0.63 0.36 1.56", "Be 0.66 1.90 -0.56", "Be 1.98 -0.37 -0.56", "Be -0.63 -0.37 -0.53", "Be -1.99 0.38 1.61", "Be -0.67 -1.91 1.61", "Be 0.67 0.39 -2.73"]}, {"method": "HSE06", "charge": -1, "stable_for_fermi_levels_eV": [7.8, 7.95], "net_spin_μB": 1, "structure": "A 4-fold site of O is empty. A 4-fold site of O is empty. The two empty sites are 2.68 Å apart. Of the host's other atoms, these have drawn together: Be–Be from 2.68 to 2.22 Å. Of the host's other atoms, these have drawn apart: O–Be from 1.65 to 2.15 Å. Its largest moments, in μB, are 0.21 on Be, 0.18 on Be and 0.15 on Be.", "energy_eV": {"HSE06": 1152.358}, "of_which_Kumagai_Oba_correction_eV": 0.339, "nearest_atoms": ["Be 0.00 -0.59 1.22", "Be 0.00 0.58 -0.67", "Be 1.27 -1.48 -0.57", "Be -1.27 -1.48 -0.57", "Be -1.25 1.52 1.65", "Be 1.25 1.52 1.65", "Be 0.00 -0.78 -2.76"], "next_state_found": {"method": "HSE06", "higher_by_eV": {"HSE06": 0.15}, "net_spin_μB": 1, "structure": "A 4-fold site of O is empty. A 4-fold site of O is empty. The two empty sites are 2.69 Å apart. Its largest moments, in μB, are 0.16 on Be, 0.12 on Be, 0.12 on Be, 0.11 on Be and 0.11 on Be."}}, {"method": "HSE06", "charge": -2, "stable_for_fermi_levels_eV": [7.95, 8.69], "net_spin_μB": 0, "structure": "A 4-fold site of O is empty. A 4-fold site of O is empty. The two empty sites are 2.68 Å apart. Of the host's other atoms, these have drawn together: Be–Be from 2.68 to 2.11 Å, Be–Be from 2.68 to 2.16 Å and Be–Be from 2.68 to 2.16 Å. Of the host's other atoms, these have drawn apart: O–Be from 1.65 to 2.41 Å and Be–O from 1.65 to 2.43 Å.", "energy_eV": {"HSE06": 1160.304}, "of_which_Kumagai_Oba_correction_eV": 1.133, "nearest_atoms": ["Be 0.00 0.44 -0.83", "Be 0.00 -0.48 1.08", "Be -1.24 -1.44 -0.57", "Be 1.24 -1.44 -0.57", "Be -1.27 1.51 1.64", "Be 1.27 1.52 1.64", "Be 0.00 -0.75 -2.75", "Be 0.00 0.70 3.19"], "next_state_found": {"method": "HSE06", "higher_by_eV": {"HSE06": 0.05}, "net_spin_μB": 0, "structure": "A 4-fold site of O is empty. A 4-fold site of O is empty. The two empty sites are 2.68 Å apart. Of the host's other atoms, these have drawn together: Be–Be from 2.68 to 2.20 Å, Be–Be from 2.69 to 2.22 Å, Be–Be from 2.68 to 2.23 Å, Be–Be from 2.69 to 2.22 Å and Be–Be from 2.68 to 2.13 Å, and 1 more pairs. Of the host's other atoms, these have drawn apart: O–Be from 1.65 to 2.43 Å."}}, {"method": "HSE06", "charge": -3, "stable_for_fermi_levels_eV": null, "net_spin_μB": 1, "structure": "A 4-fold site of O is empty. A 4-fold site of O is empty. The two empty sites are 2.69 Å apart. Of the host's other atoms, these have drawn together: Be–Be from 2.68 to 2.05 Å, Be–Be from 2.69 to 2.09 Å, Be–Be from 2.69 to 2.15 Å, Be–Be from 2.69 to 2.21 Å and Be–Be from 2.68 to 2.24 Å, and 4 more pairs. Of the host's other atoms, these have drawn apart: Be–O from 1.64 to 2.41 Å, Be–O from 1.65 to 2.64 Å, Be–O from 1.65 to 2.56 Å and Be–O from 1.65 to 2.33 Å. Its largest moments, in μB, are 0.19 on Be, 0.16 on Be, 0.15 on Be and 0.13 on Be.", "energy_eV": {"HSE06": 1169.161}, "of_which_Kumagai_Oba_correction_eV": 2.322}, {"method": "HSE06", "charge": -4, "stable_for_fermi_levels_eV": [8.69, 9.58], "net_spin_μB": 0, "structure": "A 4-fold site of O is empty. Of the host's other atoms, these have drawn together: Be–Be from 2.68 to 2.04 Å, Be–Be from 2.68 to 2.23 Å, Be–Be from 2.68 to 2.20 Å, Be–Be from 2.69 to 2.06 Å and Be–Be from 2.69 to 2.02 Å, and 6 more pairs. Of the host's other atoms, these have drawn apart: Be–O from 1.64 to 2.59 Å, Be–O from 1.65 to 2.61 Å, Be–O from 1.65 to 2.63 Å and Be–O from 1.65 to 2.38 Å.", "energy_eV": {"HSE06": 1177.678}, "of_which_Kumagai_Oba_correction_eV": 4.006, "nearest_atoms": ["Be 1.07 0.03 0.51", "Be 0.08 -0.05 -1.45", "Be -1.18 0.78 0.45", "Be 0.46 -1.91 0.15", "Be 1.28 -2.18 1.99"], "next_state_found": {"method": "HSE06", "higher_by_eV": {"HSE06": 0.05}, "net_spin_μB": 0, "structure": "A 4-fold site of O is empty. Of the host's other atoms, these have drawn together: Be–Be from 2.68 to 2.10 Å, Be–Be from 2.69 to 1.99 Å, Be–Be from 2.69 to 2.03 Å, Be–Be from 2.68 to 2.10 Å and Be–Be from 2.68 to 2.17 Å, and 5 more pairs. Of the host's other atoms, these have drawn apart: O–Be from 1.64 to 2.37 Å, O–Be from 1.65 to 2.58 Å, O–Be from 1.64 to 2.63 Å, O–Be from 1.64 to 2.33 Å and Be–O from 1.65 to 2.51 Å."}}, {"method": "HSE06", "charge": -5, "stable_for_fermi_levels_eV": null, "net_spin_μB": 1, "structure": "A 4-fold site of O is empty. Of the host's other atoms, these have drawn together: Be–Be from 2.68 to 2.14 Å, Be–Be from 2.69 to 2.09 Å, Be–Be from 3.15 to 2.05 Å, Be–Be from 2.68 to 2.21 Å and Be–Be from 2.72 to 1.83 Å, and 4 more pairs. Of the host's other atoms, these have drawn apart: O–Be from 1.65 to 2.57 Å, Be–O from 1.64 to 2.67 Å, O–Be from 1.64 to 2.67 Å and Be–O from 1.65 to 2.51 Å. Its largest moments, in μB, are 0.27 on Be.", "energy_eV": {"HSE06": 1187.507}, "of_which_Kumagai_Oba_correction_eV": 6.05}], "search": {"charges_tried": [-6, -5, -4, -3, -2, -1, 0, 1, 2, 3, 4], "r2SCAN_relaxations_in_the_small_cell": 456, "r2SCAN_relaxations_in_the_main_cell": 74, "HSE06_relaxations": 42}, "host_crystal": {"lattice": "relaxed in r²SCAN", "primitive_cell_Å": ["2.6903 0.0000 0.0000", "-1.3452 2.3299 0.0000", "0.0000 0.0000 4.3696"], "atoms_Å": ["Be 0.0000 1.5532 0.0005", "Be 1.3452 0.7766 2.1854", "O 0.0000 1.5532 1.6512", "O 1.3452 0.7766 3.8360"], "static_permittivity_in_r2SCAN_xx_yy_zz": [6.7, 6.7, 7.5], "supercells": {"small": {"atoms": 104, "nearest_image_Å": 9.7}, "main": {"atoms": 224, "nearest_image_Å": 12.5, "matrix": [[-3, -5, 1], [-5, -3, -1], [4, 1, -2]], "k_point": [0.105, -0.188, -0.333]}, "large": {"atoms": 456, "nearest_image_Å": 16}}}, "notes_on_the_results": {"notes_with_values_in_HSE06_unless_they_name_another_method": ["v_O–v_O(+4) has a charge correction of 3.1 eV, so its energy is less sure.", "v_O–v_O(+4) fits a point charge poorly, so its correction may be off by 0.2 eV, by a rough estimate.", "v_O–v_O(-4) has a charge correction of 4.0 eV, so its energy is less sure.", "v_O(-4) has more electrons than such parts usually hold, near the conduction band, so some may be the host's own.", "v_O(-4) has no site that counts as empty, since an atom has moved to within 1 Å of the vacancy's.", "v_O(-4) has a charge correction of 3.8 eV, so its energy is less sure.", "v_O(-4) fits a point charge poorly, so its correction may be off by 0.2 eV, by a rough estimate.", "v_O(-4) has a state in which atoms of the host have left their sites to take the further electrons, which isn't counted. It would lie under the more positive charges for a Fermi level above 8.77 eV. The state that is given lies 0.13 eV above it."]}, "run_times": ["search of many r²SCAN relaxations, four at a time, in the small cell, 14 runs (102 to 103 atoms): 344 to 1,232 s each on 16 vCPUs (AMD EPYC).", "r²SCAN relaxation, in the main cell, 77 runs: 31 to 263 s each on 8 vCPUs (AMD EPYC, Intel Xeon).", "HSE06 band edges, in the primitive cell (4 atoms): 8 s on 32 vCPUs (AMD EPYC).", "r²SCAN band edges, in the primitive cell, 2 runs (4 atoms): 6 to 8 s each on 32 vCPUs (AMD EPYC).", "HSE06 relaxation, in the main cell, 43 runs: 5 to 15 s each on one H100.", "r²SCAN relaxation, in the large cell, 8 runs: 4 to 8 s each on one H100.", "PBE0 relaxation, in the main cell, 8 runs: 5 to 8 s each on one H100.", "PBE0 band edges, in the primitive cell (4 atoms): 6 s on 32 vCPUs (AMD EPYC)."]}